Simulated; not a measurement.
{"formula": "GeTe", "space_group": "R3m", "property": "a dopant's or impurity's charge states, levels and formation energy", "of": {"defect": "Ni on Ge's site"}, "series": ["Guests on Ge's site in GeTe (R3m)", "Ni on Ge's site in different crystals"], "results": {"r²SCAN+rVV10": {"method": {"name": "r²SCAN+rVV10 supercell at one k-point, searched from several starting structures in PBEsol, corrected for its size, and set against HSE06's band edges, with the energies of the states that are stable or nearly so from a larger supercell of 100 atoms at four k-points", "program": "VASP 6.6.1 for the supercells and the alignment of the band edges, and our DFT code for the host's permittivities, gap in HSE06 and competing phases, with our own scripts for the search, the relaxations and the size correction", "known_error": "As it's run here, against 45 measured levels of 3d metals on a site (19 in Si or Ge), this method was 0.21 eV off on average, or 17% of the gap (101% at worst), and mostly too high, where guessing mid-gap is 24% off. Any that it didn't find in the gap (8) count as at its edge. That missed our pass mark, since it often mistook the change from one guest to another. As it's run here, 30 levels of 3d metals were 0.19 eV from measured ones on average, or 22% of their mean depth, and mostly too high. Any that it didn't find in the gap (1) count as at its edge. For impurities of all sorts it missed our pass mark in Ge, since it lacked over a fifth of the levels and it often mistook the change from one guest to another: 29 levels were 24% of the gap off on average, and mostly too high. The tests of the method as it's run here weren't blind: the calculation, and our rules for which values count, were refined after results on those cases had been seen, though nothing was fitted to them. With earlier builds and no larger supercell, a blind test passed our mark on 28 levels of Ti to Cu, nearly all in tetrahedral semiconductors, whose depths were 0.18 eV from measured ones on average (21% of the mean depth), though both in gaps of over 3.5 eV were 0.8 eV too high. Formation energies were checked only for 8 interstitial 3d metals in Si, and were 0.43 eV (16%) from measured ones on average, and mostly too low.", "formation_energies": "They are VASP's, all raised by 0.04 eV, which is our DFT code's difference from it on single points at a charge of −2, each with its own elements. That is because VASP's PAW files here are lighter."}, "values": {"host_band_gap_in_HSE06_eV": 0.72, "stable_charges": [0, -2], "further_charges_may_be_stable": true, "transition_levels": [{"charges": "0/-2", "above_valence_band_eV": 0.2, "below_conduction_band_eV": 0.52}], "formation_energy_with_fermi_level_at_valence_band_top_eV": {"0": 1.12, "-2": 1.52}, "formation_energy_with_fermi_level_in_mid_gap_eV": 0.8, "growth_for_these_energies": {"favours_the_defect": "most", "chemical_potentials_from_elements_at_0_K_eV": {"Ni": -0.57, "Ge": 0.0}, "in_equilibrium_with": ["solid NiTe₂ from the Materials Project", "solid NiGe from the Materials Project"]}, "unpaired_electrons": {"0": 2, "-2": 0}}, "bader_charges": {"method": "Bader's partition of r²SCAN+rVV10's density in our DFT code, on VASP's structures and spins, in units of e. They are usually much smaller than formal charges.", "by_the_cell's_charge": {"0": {"guest": 0.46, "atom_that_it_replaces": 0.39, "nearest_neighbours": [{"element": "Te", "count": 6, "mean_charge": -0.41, "in_the_perfect_crystal": -0.39}]}, "−2": {"guest": -0.04, "atom_that_it_replaces": 0.39, "nearest_neighbours": [{"element": "Ge", "count": 3, "in_the_perfect_crystal": 0.39}, {"element": "Te", "count": 4, "mean_charge": -0.41, "in_the_perfect_crystal": -0.39}]}}}, "second_code": {"method": "Our DFT code repeated the stable states in r²SCAN+rVV10 as single points on VASP's structures and spins, with its own PAW files and its own energies of the elements. It then searched each for a lower electronic state, with the spin free and the atoms held. The structures, the band edges, any change in a larger supercell and any hydrogen-like estimate are taken from the first calculation, so those aren't checked.", "formation_energy_from_the_elements_in_mid_gap": {"VASP_eV": 0.19, "dft_eV": 0.23, "difference_as_percent": 22.6}, "search_by_charge": {"0": "It found no state more than 0.05 eV lower.", "−2": "It found no state more than 0.05 eV lower."}}}, "HSE06": {"method": {"name": "HSE06 supercell at one k-point, with the atoms relaxed from where r²SCAN+rVV10 left them after a search in PBEsol, and corrected for its size, with r²SCAN+rVV10's changes of energy in a larger supercell of 100 atoms at four k-points", "program": "Our DFT code, after the semilocal runs in VASP 6.6.1, with our own scripts for the search, the relaxations and the size correction", "known_error": "As it's run here, against 45 measured levels of 3d metals on a site (19 in Si or Ge), this method was 0.18 eV off on average, or 16% of the gap (101% at worst), where guessing mid-gap is 24% off. Any that it didn't find in the gap (7) count as at its edge. That missed our pass mark, since it often mistook the change from one guest to another. As it's run here, 30 levels of 3d metals were 0.18 eV from measured ones on average, or 21% of their mean depth. Any that it didn't find in the gap (5) count as at its edge. For impurities of all sorts it missed our pass mark in Ge, since it lacked over a fifth of the levels and it often mistook the change from one guest to another: 30 levels were 24% of the gap off on average, and mostly too high. The tests of the method as it's run here weren't blind: the calculation, and our rules for which values count, were refined after results on those cases had been seen, though nothing was fitted to them."}, "values": {"host_band_gap_eV": 0.72, "stable_charges": [0, -2], "further_charges_may_be_stable": true, "transition_levels": [{"charges": "0/-2", "above_valence_band_eV": 0.45, "below_conduction_band_eV": 0.27}]}}, "DD-RSH-CAM": {"method": {"name": "DD-RSH-CAM supercell at one k-point, with the atoms relaxed from where r²SCAN+rVV10 left them after a search in PBEsol, and also from where the other hybrid did, and corrected for its size, with r²SCAN+rVV10's changes of energy in a larger supercell of 100 atoms at four k-points", "program": "Our DFT code, after the semilocal runs in VASP 6.6.1, with our own scripts for the search, the relaxations and the size correction", "known_error": "As it's run here, against 42 measured levels of 3d metals on a site (19 in Si or Ge), this method was 0.23 eV off on average, or 19% of the gap (89% at worst), where guessing mid-gap is 24% off. Any that it didn't find in the gap (7) count as at its edge. That missed our pass mark, since it often mistook the change from one guest to another. It gave no value for 3 more. As it's run here, 27 levels of 3d metals were 0.44 eV from measured ones on average, or 51% of their mean depth. We count that as a miss. Any that it didn't find in the gap (7) count as at its edge. It gave no value for 3 more, which may be the harder ones. For impurities of all sorts it missed our pass mark in Ge, since it lacked over a fifth of the levels and it often mistook the change from one guest to another: 30 levels were 23% of the gap off on average, and mostly too high. The tests of the method as it's run here weren't blind: the calculation, and our rules for which values count, were refined after results on those cases had been seen, though nothing was fitted to them."}, "values": {"host_band_gap_eV": 0.54, "stable_charges": [0], "transition_levels": []}}}, "formation_energy_from_the_elements_in_mid_gap": {"about": "The guest comes from its element at 0 K, and any atom that it replaces returns to its own, so no compound limits their chemical potentials. The Fermi level is in the middle of HSE06's gap, and each method has its own lowest charge there. The elements have r²SCAN's structures and magnetic orders in each method, but for weak moments and moves worth under 0.05 eV, and any change that r²SCAN found in a larger supercell is added in each. Unless it's noted otherwise, the r²SCAN and rev-vdW-DF2 values are VASP's, shifted by our DFT code's difference from it on single points in r²SCAN. The HSE06 value comes from the same code and supercells as its levels, with no dispersion forces. The rev-vdW-DF2 value comes from single points in VASP on r²SCAN's structures and spins, at each charge within 0.5 eV of the lowest in r²SCAN. HSE06's and rev-vdW-DF2's formation energies haven't been checked against measurements. The charge in mid-gap is −2 in r²SCAN+rVV10, 0 in HSE06, −2 in rev-vdW-DF2. HSE06's value rests on elemental Ni, and a hybrid is poorly suited to a magnetic metal.", "r²SCAN+rVV10": {"program": "VASP, shifted towards our DFT code", "charge": -2, "energy_eV": 0.23}, "HSE06": {"program": "our DFT code", "charge": 0, "energy_eV": -0.14, "by_charge_with_fermi_level_at_valence_band_top_eV": {"0": -0.14, "−2": 0.76}}, "rev-vdW-DF2": {"program": "VASP, shifted towards our DFT code", "charge": -2, "energy_eV": 0.38}, "agreement": {"on_the_sign": "they disagree", "spread_eV": 0.52, "spread_as_percent_of_the_mean_size": 208}}, "explaining_quantities": {"about": "These are for the first supercell, and the charges that came out stable, except those whose energy is only an estimate. Each functional relaxes from the last one's structure, and stops once it's predicted to gain under 8 meV more (16 in r²SCAN, after its first step), so distances may be a few hundredths of an Å off its own minimum, or still the last one's. One k-point can split bonds that should be equal, by as much as 6% for a soft centre in a narrow gap, and so a splitting of that size doesn't show a real distortion. A guest's move off its site may be false too. Orbitals are Kohn–Sham ones at the supercell's one k-point, which misses the band edges, and count from that functional's own valence-band top with no correction for the cell's charge, so they aren't transition levels. The nearest atoms needn't all be bonded.", "host_band_edges_on_r²SCAN+rVV10's_structure_with_the_mean_potentials_aligned": {"r²SCAN+rVV10": {"valence_band_top_eV": 0.0, "conduction_band_bottom_eV": 0.52}, "HSE06": {"conduction_band_bottom_eV": 0.61}}, "host_static_permittivity_in_r²SCAN_principal_values": [39.2, 105.8, 105.8], "r²SCAN+rVV10": {"moments_and_shares": "within VASP's atomic spheres", "nearest_atoms_of_the_replaced_atom_Å": {"Te": [2.8, 2.86, 2.86, 3.17, 3.18, 3.23]}, "by_charge": {"0": {"nearest_atoms_Å": {"Te": [2.66, 2.68, 2.69, 3.06, 3.07, 3.11]}, "guest_off_its_site_Å": 0.04, "largest_move_of_a_host_atom_Å": 0.21, "the_cell's_moment_μB": 2, "moment_on_the_guest_μB": 1.23, "highest_filled_orbital": {"eV": -0.4, "percent_on_the_guest": 3}, "lowest_empty_orbital": {"eV": 0.15, "percent_on_the_guest": 69}}, "-2": {"nearest_atoms_Å": {"Ge": [2.4, 2.4, 2.91], "Te": [2.53, 2.64, 2.7, 2.7]}, "guest_off_its_site_Å": 2.75, "the_cell's_moment_μB": 0, "highest_filled_orbital": {"eV": -0.3, "percent_on_the_guest": 23}, "lowest_empty_orbital": {"eV": 0.85, "percent_on_the_guest": 1}}}}, "HSE06": {"moments_and_shares": "Hirshfeld's and Voronoi's, in our DFT code", "nearest_atoms_of_the_replaced_atom_Å": {"Te": [2.8, 2.86, 2.86, 3.18, 3.18, 3.23]}, "by_charge": {"0": {"nearest_atoms_Å": {"Te": [2.68, 2.71, 2.71, 3.09, 3.1, 3.13]}, "guest_off_its_site_Å": 0.03, "largest_move_of_a_host_atom_Å": 0.18, "the_cell's_moment_μB": 2, "moment_on_the_guest_μB": 1.46, "highest_filled_orbital": {"eV": -0.49, "percent_on_the_guest": 1}, "lowest_empty_orbital": {"eV": 0.71, "percent_on_the_guest": 50}}, "-2": {"nearest_atoms_Å": {"Ge": [2.4, 2.4, 2.93], "Te": [2.53, 2.65, 2.69, 2.7]}, "guest_off_its_site_Å": 2.73, "largest_move_of_a_host_atom_Å": 0.3, "the_cell's_moment_μB": 0, "highest_filled_orbital": {"eV": -0.39, "percent_on_the_guest": 8}, "lowest_empty_orbital": {"eV": 1.13, "percent_on_the_guest": 0}}}}, "DD-RSH-CAM": {"moments_and_shares": "Hirshfeld's and Voronoi's, in our DFT code", "nearest_atoms_of_the_replaced_atom_Å": {"Te": [2.81, 2.87, 2.87, 3.17, 3.17, 3.22]}, "by_charge": {"0": {"nearest_atoms_Å": {"Te": [2.76, 2.79, 2.79, 3.1, 3.11, 3.11]}, "guest_off_its_site_Å": 0.04, "largest_move_of_a_host_atom_Å": 0.1, "the_cell's_moment_μB": 2, "moment_on_the_guest_μB": 1.8, "highest_filled_orbital": {"eV": -0.48, "percent_on_the_guest": 1}, "lowest_empty_orbital": {"eV": 0.68, "percent_on_the_guest": 13}}}}}, "structure": {"host": {"relaxed_in": "r²SCAN+rVV10", "relaxed_by": "our DFT code", "cell": {"a": 4.171, "c": 10.808}, "sites": [["Ge", "3a", 0, 0, 0], ["Te", "3a", 0, 0, 0.4678]], "starting_structure": "a calculated one from the Materials Project"}, "defect_in_r²SCAN+rVV10": {"supercell_vectors_Å": [[0.0, 0.0, -10.808], [10.428, 6.021, -3.603], [0.0, -12.042, -3.603]], "the_16_nearest_atoms_from_the_guest_by_charge_Å": {"0": [["Te", -1.95, -1.13, 1.42], ["Te", 0.04, 2.3, 1.38], ["Te", 2.01, -1.12, 1.39], ["Te", -2.0, 1.19, -1.99], ["Te", 0.03, -2.34, -1.99], ["Te", 2.05, 1.18, -2.03], ["Ge", -2.08, 3.6, 0.04], ["Ge", 2.08, -3.61, 0.04], ["Ge", 2.08, 3.61, 0.01], ["Ge", 4.17, -0.02, 0.01], ["Ge", -4.18, -0.01, 0.03], ["Ge", -2.1, -3.62, 0.03], ["Ge", -0.01, 2.41, -3.55], ["Ge", 2.08, -1.22, -3.55], ["Ge", -2.09, -1.21, -3.55], ["Ge", -2.09, 1.16, 3.62]], "-2": [["Ge", 1.86, -1.4, -0.57], ["Ge", -0.28, 2.31, -0.57], ["Te", 1.99, 1.14, 1.06], ["Te", -0.33, -0.19, -2.62], ["Te", -2.28, 1.07, 0.96], ["Te", -0.21, -2.51, 0.96], ["Ge", -0.2, -0.12, 2.9], ["Ge", 1.76, 1.02, -4.14], ["Te", 1.85, 3.48, -2.62], ["Te", 3.94, -0.14, -2.62], ["Ge", 4.13, 2.38, -0.76], ["Te", 4.03, -2.52, 1.02], ["Te", -0.17, 4.76, 1.03], ["Te", -2.3, 3.45, -2.67], ["Te", 1.84, -3.72, -2.68], ["Ge", 1.83, 3.44, 3.05]]}}}, "notes": {"on all the methods": ["Charges from +2 to −2 were calculated, in a supercell of 50 atoms whose images lie 10.8 Å apart. There, at one mean-value k-point, away from Γ, VASP relaxed 72 defect structures with PBEsol, and then, with r²SCAN+rVV10, the best at each charge that the defect held. A relaxation stops, often at its first step in the second functional, once it is predicted to gain under 4 meV more in the first or 8 meV in the second (16 after its first step), and that gain is counted. One that runs out of steps may have up to 50 meV left. The size correction (after Kumagai and Oba) uses a static permittivity of 39 to 106 by axis. Of the structures in PBEsol, 28 began from random distortions, at charges of 0, −1 and −2. Where PBEsol left other forms near the best there, the lowest few were relaxed in r²SCAN+rVV10 too. Last, five in PBEsol began from the best structure of a nearby charge. That stage found no clearly lower state that is counted.", "An electron that might trap itself beside it wasn't sought.", "Only the nearest neighbours are listed, so longer bonds may be left out.", "Every value leaves out spin–orbit coupling, which in r²SCAN+rVV10 narrows the host's gap by 0.10 eV (20%).", "The host was relaxed with its symmetry kept. On a coarser k-mesh that both codes took, VASP's gap with the supercell's PAW files differs from our DFT code's in HSE06 by −0.020 eV (−2.7%), and in DD-RSH-CAM by +0.030 eV (+5.5%).", "DD-RSH-CAM's share of exact exchange comes from the electronic permittivity in r²SCAN, and wasn't made self-consistent. Fitted to the screening in the random-phase approximation on r²SCAN's bands, its inverse range is 1.21 Å⁻¹.", "The search can still miss a lower structure. In 91 settled defects of a random sample, twelve further random starting structures at each charge that they held lowered the least energy at some Fermi level by over 0.1 eV in 11, in r²SCAN's first supercell. The median of those falls was 0.4 eV (17% of the gap), and the largest 1.9 eV. Counting unstable charges too, 27 of 424 states fell by over 0.1 eV. This record's values include no such further random structures.", "To scale any error here, 0.1 eV is 14% of this crystal's gap in HSE06. The tests and other runs of ours that the methods' notes cite mostly used earlier builds of the programs."], "on r²SCAN+rVV10": ["Aligned by the mean electrostatic potential, HSE06's valence-band top lies 0.11 eV below r²SCAN+rVV10's, and its conduction-band bottom 0.09 eV above r²SCAN+rVV10's, whose gap is 0.52 eV with the supercell's settings. Unless it is said below, a deep level stays put while those edges move, so its depth changes by that edge's shift.", "With r²SCAN+rVV10, VASP also relaxed the states that are stable or nearly so in a larger supercell, of 100 atoms whose images lie 14.0 Å apart, and corrected them likewise. That changed their energies by −0.14 eV at 0, −0.06 eV at −1 and +0.01 eV at −2. In that cell they and the perfect crystal were last relaxed with four k-points in place of one, which by itself changed their energies by up to 0.03 eV, except that a state with a trapped or a widely spread carrier kept one, and takes that change from a state without it. One k-point had distorted the perfect crystal there, by 0.06 Å (root mean square), which the four undid. The first supercell keeps such a distortion, of 0.04 Å in r²SCAN+rVV10, so its structures are less sure. The results include those changes, while the structures are the first cell's. Any other charge takes the change of the nearest one that was repeated. Counting from the valence-band top, the first cell alone gave (0/−2) unsettled at 0.13 eV.", "The level (0/−2) is where those two charges cross, but the charge −1 may be stable between them, since its hole might trap itself in so polar a crystal, and no distortion that would trap it was calculated. The charge of 0 may not be stable at all, since the state at a charge of −1 may lie lower.", "At a charge of 0, with two unpaired electrons and 74% of the atoms' spin on one Ni, it has 6 Te at 2.66 to 3.11 Å, where Ge had 6 Te at 2.81 to 3.23 Å. At a charge of −2, it has 3 Ge at 2.40 to 2.91 Å and 4 Te at 2.53 to 2.70 Å, where Ge had 6 Te at 2.81 to 3.23 Å (of which 3 Te are now 5.12 Å away), and lies 2.8 Å off the site.", "Where Ni has a partly filled d or f shell, its levels are less sure, since r²SCAN misplaces such a shell.", "These further numbers aren't settled. By r²SCAN+rVV10's own states, at +2, +1, 0, −1 and −2, (−1/−2) lies 0.11 eV inside the valence band. A carrier in a wide orbital is counted from its band edge there, and moves with it from r²SCAN to HSE06. The energy of so spread a hole depends on the cell. At its one k-point, the perfect crystal's highest filled level lies 0.40 eV below the valence-band top.", "With the Fermi level at the valence-band top, the formation energy is 2.30 eV at a charge of +2. By these runs that charge is never stable, and in a larger cell the defect may not keep it.", "The chemical potentials rest on energies at 0 K in r²SCAN+rVV10, by our DFT code, of the elements, the host and any competing phases, each relaxed within its symmetry and searched for lower magnetic states in small cells. Those phases were picked from lists of known and predicted crystals by earlier calculations and learned potentials' estimates, so one may have been missed. Unmeasured cells that seem to be only the host with a little of the guest weren't counted.", "At a charge of −2 it has moved so far that it is really an interstitial beside a vacancy."], "on HSE06": ["Our DFT code then relaxed the perfect cell and four of the defect's structures in HSE06, on the same lattice but without dispersion forces. The perfect cell's atoms moved by up to 0.01 Å, which gained 0.01 eV, and the defect's structures were given the same moves beforehand. The valence-band top and the gap of 0.72 eV are HSE06's by our DFT code for the crystal's own cell, whose atoms were relaxed likewise, but on a k-mesh and with its symmetry kept. That hardly changed the gap.", "At each structure's end our DFT code searched for a lower electronic state, with the net spin free. The atoms were held in that search, so it can miss a state that is lower only once they have moved. At a charge of +2 it found a state 0.52 eV lower, with a net moment of 2.0 μB, which isn't counted, since a carrier is in a band or a wide orbital there, which gains too much by exchange with itself in so small a cell.", "With r²SCAN+rVV10, VASP also relaxed the states that are stable or nearly so in a larger supercell, of 100 atoms whose images lie 14.0 Å apart, and corrected them likewise. That changed their energies by −0.14 eV at 0, −0.06 eV at −1 and +0.01 eV at −2. In that cell they and the perfect crystal were last relaxed with four k-points in place of one, which by itself changed their energies by up to 0.03 eV, except that a state with a trapped or a widely spread carrier kept one, and takes that change from a state without it. One k-point had distorted the perfect crystal there, by 0.06 Å (root mean square), which the four undid. The first supercell keeps such a distortion, of 0.04 Å in r²SCAN+rVV10, so its structures are less sure. HSE06 wasn't run in that cell, and its energies at those charges are given the same changes. Any other charge takes the change of the nearest one that was repeated.", "As the Fermi level rises through the gap, the defect's charge goes from 0 to −2. (0/−2) lies 0.45 eV above the valence-band top and 0.27 eV below the conduction-band bottom. It takes more than one electron at once, but there the charge −1 lies 0.01 eV higher, so near that a negative U isn't shown. No positive state was found to be stable in the gap.", "Counting from the valence-band top, the study from r²SCAN+rVV10's energies, in the same gap, has (0/−2) unsettled at 0.20 eV.", "At a charge of 0, with two unpaired electrons and 73% of the atoms' spin on one Ni, it has 6 Te at 2.68 to 3.13 Å, where Ge had 6 Te at 2.81 to 3.24 Å. At a charge of −2, it has 2 Ge at 2.40 Å and 4 Te at 2.53 to 2.70 Å, where Ge had 6 Te at 2.81 to 3.24 Å (of which 3 Te are now 5.14 Å away), and lies 2.7 Å off the site.", "The defect's own relaxation in HSE06 gained 0.02 eV at +2, 0.01 eV at 0, 0.23 eV at −1 and 0.02 eV at −2.", "The following capture's numbers are only for information, and aren't settled, since one of its two states isn't counted as stable. At a charge of −2 the defect can capture a hole from the valence-band top, which frees 0.43 eV. The atoms then move, by 4.4 amu^½ Å in mass-weighted distance, and give 0.33 eV to phonons, so the emission peaks at 0.11 eV. Of that relaxation, 0.03 eV is the correction for the cell's size, mostly for the ions' polarisation beyond it. The motion and its forces are only those within the cell. By the forces that set off that motion, the phonons' mean energy is 18 meV, and so the Huang–Rhys factor is 18. That makes the band 0.18 eV wide at half its height in the cold, and 0.31 eV at 300 K. The two states' parabolas cross 0.01 eV up, which is the classical barrier to capture without light. Any error in HSE06's gap passes into these energies. This capture is at the level (−1/−2), 0.43 eV above the valence-band top and 0.29 eV below the conduction-band bottom. That isn't among the levels above, since the state at a charge of −1 misses being stable by 0.01 eV where it comes nearest. In that state, with one unpaired electron and 89% of the atoms' spin on one Ni, it has 3 Ge at 2.62 to 3.13 Å and 4 Te at 2.65 to 2.70 Å, where Ge had 6 Te at 2.81 to 3.24 Å (of which 3 Te are now 4.86 Å away), and lies 2.4 Å off the site.", "Where Ni has a partly filled d or f shell, its levels are less sure, since its starting structures and spins come from semilocal functionals, and a hybrid too can misplace such a shell. That near the conduction-band bottom, and at so high a charge, (0/−2) may not lie in the gap at all, given the error of the correction for the cell's size.", "At a charge of −2 it has moved so far that it is really an interstitial beside a vacancy."], "on DD-RSH-CAM": ["Our DFT code then relaxed the perfect cell and six of the defect's structures in DD-RSH-CAM, on the same lattice but without dispersion forces. The perfect cell's atoms moved by up to 0.01 Å, which gained 0.01 eV, and the defect's structures were given the same moves beforehand. The valence-band top and the gap of 0.54 eV are DD-RSH-CAM's by our DFT code for the crystal's own cell, whose atoms were relaxed likewise, but on a k-mesh and with its symmetry kept. That narrowed the gap by 0.01 eV. DD-RSH-CAM's share of exact exchange falls from 100% at short range to 3% at long range, which is the inverse of the crystal's electronic permittivity, and is half way between at 0.4 Å.", "At each structure's end our DFT code searched for a lower electronic state, with the net spin free. The atoms were held in that search, so it can miss a state that is lower only once they have moved. At a charge of −2 the state that counts is that search's, with opposed moments and no net spin, and lies 0.92 eV below the state with no net spin from which the search began, which is part of its gain on relaxing.", "At a charge of −1 the defect was also relaxed from the structure and spin that it has in HSE06, which gave no clearly lower state that it holds tightly. At a charge of −2 the defect was also relaxed from the structure and spin that it has in HSE06, which gave no clearly lower state that it holds tightly.", "With r²SCAN+rVV10, VASP also relaxed the states that are stable or nearly so in a larger supercell, of 100 atoms whose images lie 14.0 Å apart, and corrected them likewise. That changed their energies by −0.14 eV at 0, −0.06 eV at −1 and +0.01 eV at −2. In that cell they and the perfect crystal were last relaxed with four k-points in place of one, which by itself changed their energies by up to 0.03 eV, except that a state with a trapped or a widely spread carrier kept one, and takes that change from a state without it. One k-point had distorted the perfect crystal there, by 0.06 Å (root mean square), which the four undid. The first supercell keeps such a distortion, of 0.04 Å in r²SCAN+rVV10, so its structures are less sure. DD-RSH-CAM wasn't run in that cell, and its energies at those charges are given the same changes. Any other charge takes the change of the nearest one that was repeated.", "The defect is neutral at every Fermi level, with no level found in the gap. No positive state was found to be stable in the gap. No negative state was found to be stable in the gap.", "Counting from the valence-band top, the study from r²SCAN+rVV10's energies, in HSE06's gap of 0.7 eV, has (0/−2) unsettled at 0.20 eV.", "At a charge of 0, with two unpaired electrons and 90% of the atoms' spin on one Ni, it has 6 Te at 2.76 to 3.11 Å, where Ge had 6 Te at 2.82 to 3.22 Å.", "In DD-RSH-CAM some of the charge is in a band at a charge of +2, so that state is left out.", "The defect's own relaxation in DD-RSH-CAM gained 0.09 eV at 0, 0.38 eV at −1 and 0.94 eV at −2.", "Where Ni has a partly filled d or f shell, its levels are less sure, since its starting structures and spins come from semilocal functionals, and a hybrid too can misplace such a shell."]}, "run_times": ["HSE06 single point, with a search for lower states, in our DFT code, 2 runs (50 atoms): 280 to 1,482 s each on 8 vCPUs (Intel Xeon).", "HSE06 relaxation, with a search for lower states, in our DFT code, 5 runs (50 atoms): 159 to 1,689 s each on 8 vCPUs (AMD EPYC).", "HSE06 band edges of the host in our DFT code, 2 runs (2 atoms): 7 to 10 s each on 16 vCPUs (AMD EPYC).", "HSE06 relaxation of the host's own cell in our DFT code (2 atoms): 12 s on 8 vCPUs (AMD EPYC).", "DD-RSH-CAM single point, with a search for lower states, in our DFT code (50 atoms): 246 s on 8 vCPUs (AMD EPYC).", "DD-RSH-CAM relaxation, with a search for lower states, in our DFT code, 8 runs (50 atoms): 235 to 17,079 s each on 8 vCPUs (AMD EPYC, Intel Xeon).", "DD-RSH-CAM band edges of the host in our DFT code, 2 runs (2 atoms): 10 to 13 s each on 16 vCPUs (AMD EPYC).", "DD-RSH-CAM relaxation of the host's own cell in our DFT code (2 atoms): 9 s on 8 vCPUs (AMD EPYC).", "HSE06 single point of a reference in our DFT code, 2 runs (1 to 2 atoms): 18 to 94 s each on 8 vCPUs (AMD EPYC).", "r²SCAN+rVV10 single point, with a search for lower states, in our DFT code, 3 runs (50 atoms): 63 to 109 s each on 8 vCPUs (AMD EPYC).", "r²SCAN+rVV10 single point of a reference in our DFT code, 2 runs (1 to 2 atoms): 4 to 5 s each on 8 vCPUs (AMD EPYC)."]}